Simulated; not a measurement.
{"property": "binding energies and charge levels of a defect pair", "host": "3C-SiC", "formula": "SiC", "space_group": "F-43m", "defect": "an interstitial H next to an interstitial H", "symbol": "H_i–H_i", "method": "The defects' values and the gaps are calculated by DFT, and not measured. The main ones are the hybrid HSE06's, with r²SCAN's beside them where those were obtained. The program is the DFT code, a plane-wave PAW code, at 420 eV, with one mean-value k-point in each supercell. In every functional the cell is held at r²SCAN's lattice, and the host's sites and the distances between them are r²SCAN's. At each charge r²SCAN relaxed many starts in the small cell (sites, bonds made or broken, spins and random moves), and the best of those in the main cell. HSE06 then relaxed the best few at the charges that might be stable, with further starts where a carrier might settle on one atom. In the main cell the lowest states' energies add r²SCAN's change from that k-point to a 2×2×2 mesh. Charged cells have Kumagai and Oba's correction (Phys. Rev. B 89, 195205), by our own code, with the static permittivity. Band edges are the perfect crystal's in the same functional, a hybrid's from a coarse mesh plus r²SCAN's change to a fine one, and they aren't shifted to the measured gap. As a check of the size, r²SCAN's lowest structures were relaxed again in the large cell. There is no spin–orbit coupling, dispersion term or vibrational energy. Each run's spin is collinear and fixed. Open shells with no net spin were tried only on dangling bonds in a covalent crystal, or where some moments had turned over by themselves. Holes on separate anions were mostly tried only with parallel spins, so their net spin is undecided.", "known_error": "Against 60 measured levels of pairs, most of them in Si and none a deep one in an oxide, this method's HSE06 missed by 0.09 eV on average and by at most 0.42, so close levels or spins may be in the wrong order, and 14 of the 60 came out metastable or at or beyond a band's edge. Against 18 measured binding energies HSE06 missed by 0.21 eV on average and by at most 0.74, nearly always binding too strongly. Other functionals' values weren't checked against measurements. Levels in wide-gap oxides and nitrides are probably less sure, since they move with the share of exact exchange. The large cell moved about 95% of r²SCAN's levels and bindings by 0.09 eV or less, though it tends to move a layered host's further. Searching 61 defects again, with three times the random moves, found a lower state in HSE06 for 5 of them, by 0.2 to 0.5 eV, and at 7 of 183 stable charges.", "definitions": "The two parts are nearest neighbours of their kinds of site, and an interstitial lies beside its partner or on an atom beside it. A binding energy is the separate parts' energy less the pair's, so it's positive where they attract. At a fixed charge the parts share it in the cheapest way that their counted states allow, which may leave a hole (h⁺) or an electron (e⁻) to the crystal. At a given Fermi level each has its own stable charge, and electrons come and go at that level. A neutral defect is the lowest of its neutral state and its charged ones with their carriers given to the crystal, at the band's edge or self-trapped. Each charge has the lowest sites, shape and spin that were found for it, so a level may join states on unlike sites. Levels are thermodynamic. Stable charges, structures and unlabelled values are HSE06's. A level at or just beyond an edge is of a localised state, and may lie inside the real gap, above all where HSE06's is too narrow. Another functional's values are for the same charges, from its own valence band, and may lie outside its own gap. They're left out where no such state was obtained in it, or its lowest isn't counted. A state isn't counted if a carrier has over 30% of its weight spread on the far half of the atoms, so shallow, hydrogen-like levels are missing, and such a donor or acceptor shows as charged across the gap. Nor is one in which the host breaks down at an extreme charge, by joining its anions with more holes than the parts bring or by further atoms leaving their sites, though most that have a milder charge's shape do count, as do most pairs with v_O at +2. Such states weren't searched in full. A state's energy is its cell's less the perfect cell's, with its electrons exchanged at the valence band's top and no reservoir for its atoms. Its nearest atoms are in Å from its middle. An atom's moment is the spin in its share of the cell, which can be a neighbour's dangling bond's. A small v is a vacancy.", "notes_with_values_in_HSE06_unless_they_name_another_method": [], "band_gap_eV": {"HSE06": 2.23, "r2SCAN": 1.71}, "binding_energies": {"at_fixed_charge": [{"reaction": "H_i(+1) + H_i(+1) → H_i–H_i(+2)", "binding_eV": {"HSE06": -0.33, "r2SCAN": -0.32, "r2SCAN_in_the_large_cell": -0.33}}, {"reaction": "H_i(-1) + H_i(+1) → H_i–H_i(0)", "binding_eV": {"HSE06": 1.43, "r2SCAN": 1.44, "r2SCAN_in_the_large_cell": 1.45}}], "by_fermi_level_in_HSE06": [{"fermi_level": "the valence band's top", "reaction": "H_i(+1) + H_i(+1) → H_i–H_i(+2)", "binding_eV": {"HSE06": -0.33}}, {"fermi_level": "mid-gap", "reaction": "H_i(+1) + H_i(+1) + 2 e⁻ → H_i–H_i(0)", "binding_eV": {"HSE06": 0.18}}, {"fermi_level": "the conduction band's bottom", "reaction": "H_i(-1) + H_i(-1) → H_i–H_i(0) + 2 e⁻", "binding_eV": {"HSE06": 0.46}}], "between_neutral_defects_in_HSE06": {"binding_eV": {"HSE06": 2.4}, "with_their_carriers_in_the_crystal": ["H_i(+1)"]}}, "stable_charges_in_HSE06": [2, 0], "charge_transition_levels": [{"transition": "(+2/0)", "above_valence_band_eV": {"HSE06": 0.86, "r2SCAN": 0.41, "r2SCAN_in_the_large_cell": 0.41}, "below_conduction_band_in_HSE06_eV": 1.37}], "parts_alone": {"H_i": {"stable_charges_in_HSE06": [1, -1], "charge_transition_levels": [{"transition": "(+1/-1)", "above_valence_band_eV": {"HSE06": 1.74, "r2SCAN": 1.29, "r2SCAN_in_the_large_cell": 1.29}, "below_conduction_band_in_HSE06_eV": 0.49}], "levels_of_metastable_charges_between": [{"transition": "(0/-1)", "above_valence_band_eV": {"HSE06": 1.11, "r2SCAN": 0.77}, "below_conduction_band_in_HSE06_eV": 1.12}]}}, "states": [{"method": "HSE06, with r²SCAN's change to the finer mesh in its energy", "charge": 2, "stable_for_fermi_levels_eV": [0.0, 0.86], "net_spin_μB": 0, "structure": "One H lies between the sites, with 1 C at 1.11 Å. One H lies between the sites, with 1 C at 1.11 Å. Those two atoms are 3.43 Å apart.", "energy_eV": {"HSE06": -30.269}, "of_which_Kumagai_Oba_correction_eV": 0.625, "nearest_atoms": ["H -0.28 1.20 1.20", "H 0.28 -1.20 -1.20", "C -0.62 -1.68 -1.65", "C -0.55 0.42 0.45", "Si -1.89 1.62 1.65", "Si 0.50 -0.58 -2.93", "Si 0.49 -2.95 -0.56", "C -0.65 2.61 2.64", "Si 0.51 1.55 -0.71", "Si 0.51 -0.74 1.58", "C 1.57 0.42 -1.76", "C 1.57 -1.78 0.45", "Si -1.81 -0.61 -0.58", "C 1.54 2.61 0.45", "C 1.54 0.42 2.63", "Si 2.67 -0.67 -0.64"], "next_state_found": {"method": "HSE06, with r²SCAN's change to the finer mesh in its energy", "higher_by_eV": {"HSE06": 0.04}, "net_spin_μB": 0, "structure": "One H lies between the sites, with 1 C at 1.11 Å. One H lies between the sites, with 1 C at 1.11 Å. Those two atoms are 2.91 Å apart."}}, {"method": "HSE06, with r²SCAN's change to the finer mesh in its energy", "charge": 0, "stable_for_fermi_levels_eV": [0.86, 2.23], "net_spin_μB": 0, "structure": "One H lies between the sites, with 1 Si at 1.47 Å. One H lies between the sites, with 1 C at 1.08 Å. Those two atoms are 3.19 Å apart. Of the host's other atoms, these have drawn apart: Si–C from 1.89 to 2.77 Å.", "energy_eV": {"HSE06": -28.554}, "of_which_Kumagai_Oba_correction_eV": 0, "nearest_atoms": ["H -0.87 1.01 0.87", "H 0.87 -1.01 -0.87", "C 1.57 -1.45 -1.57", "Si -0.02 0.17 0.01", "Si -1.88 2.02 -0.32", "Si 0.32 2.02 1.88", "Si -1.88 -0.18 1.88", "C -0.77 3.13 0.76", "C -2.99 0.90 0.76", "C -0.76 0.90 2.99", "Si 2.57 -2.44 -0.34", "Si 0.34 -2.44 -2.57", "C -0.79 -1.32 0.79", "C -0.80 0.94 -1.47", "C 1.47 0.94 0.80", "Si 2.54 -0.19 -2.55"], "next_state_found": {"method": "HSE06", "higher_by_eV": {"HSE06": 0.43}, "net_spin_μB": 0, "structure": "One H lies between the sites, with 1 H at 0.75 Å, 3 Si at 1.82 to 1.84 Å and 3 C at 1.95 to 1.97 Å. One H lies between the sites, with 1 H at 0.75 Å, 4 Si at 1.74 to 2.03 Å and 3 C at 2.07 to 2.10 Å. Those two atoms are 0.75 Å apart."}}, {"method": "HSE06, with r²SCAN's change to the finer mesh in its energy", "charge": -2, "stable_for_fermi_levels_eV": null, "net_spin_μB": 0, "structure": "One H lies between the sites, with 4 Si at 1.78 to 1.89 Å. One H lies between the sites, with 4 Si at 1.78 to 1.89 Å. Those two atoms are 3.14 Å apart.", "energy_eV": {"HSE06": -23.224}, "of_which_Kumagai_Oba_correction_eV": 0.533}], "search": {"charges_tried": [-2, -1, 0, 1, 2, 3, 4], "r2SCAN_relaxations_in_the_small_cell": 360, "r2SCAN_relaxations_in_the_main_cell": 32, "HSE06_relaxations": 6}, "host_crystal": {"lattice": "relaxed in r²SCAN", "primitive_cell_Å": ["2.1781 -2.1781 0.0000", "-2.1781 0.0000 -2.1781", "2.1781 2.1781 0.0000"], "atoms_Å": ["Si 0.0000 0.0000 0.0000", "C 1.0891 -1.0891 -1.0891"], "static_permittivity_in_r2SCAN_xx_yy_zz": [9.8, 9.8, 9.8], "supercells": {"small": {"atoms": 90, "nearest_image_Å": 10.2}, "main": {"atoms": 216, "nearest_image_Å": 13.1, "matrix": [[-3, 0, 3], [-3, 0, -3], [-3, -6, -3]], "k_point": [0.23, -0.23, -0.25]}, "large": {"atoms": 512, "nearest_image_Å": 17.4}}}, "run_times": ["search of many r²SCAN relaxations, four at a time, in the small cell, 9 runs (91 to 92 atoms): 405 to 900 s each on 16 vCPUs (AMD EPYC).", "r²SCAN relaxation, in the main cell, 33 runs: 47 to 216 s each on 8 vCPUs (AMD EPYC, Intel Xeon).", "HSE06 band edges, in the primitive cell (2 atoms): 6 s on 32 vCPUs (AMD EPYC).", "r²SCAN band edges, in the primitive cell, 2 runs (2 atoms): 4 to 17 s each on 32 vCPUs (AMD EPYC).", "HSE06 relaxation, in the main cell, 7 runs: 5 to 7 s each on one H100.", "r²SCAN single point, in the main cell on 2×2×2 k-points, 17 runs: 59 to 148 s each on 16 vCPUs (AMD EPYC, Intel Xeon).", "r²SCAN single point, in the main cell, 5 runs: 28 to 39 s each on 8 vCPUs (AMD EPYC).", "r²SCAN relaxation, in the large cell, 3 runs: 6 s each on one H100."]}